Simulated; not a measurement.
{"formula": "Ba5In2Al3Sn", "space_group": "P-6m2", "property": "plasma frequency and Fermi velocity", "method": {"name": "r²SCAN", "program": "The DFT code and BoltzTraP2 26.3.1", "known_error": "In our tests on 28 metals, its plasma frequencies missed the measured ones by 13% in the median and were mostly too high, most of all in the magnets Fe and FeSn, at 1.7 and 2.6 times the measured."}, "notes": ["BoltzTraP2 interpolated the bands from 336 irreducible k-points. The sums over the Fermi surface are at 300 K, without spin–orbit coupling. The plasma frequency is Drude's, unscreened. All electrons are taken to have one mean free path λ, which isn't calculated. Correlations that make electrons heavier are left out."], "structure": {"cell": {"a": 6.16, "c": 11.341}, "sites": [["Ba", "1a", 0, 0, 0], ["Ba", "2h", "1/3", "2/3", 0.3281], ["Ba", "2i", "2/3", "1/3", 0.199], ["In", "2g", 0, 0, 0.3188], ["Al", "3k", 0.8158, 0.1842, 0.5], ["Sn", "1c", "1/3", "2/3", 0]], "relaxed_in": "r²SCAN", "starting_structure": "a calculated one, made by putting other elements into a structure from the Materials Project or the Crystallography Open Database and relaxing it with the learned potential PET-OMat"}, "values": {"plasma_frequency_eV": 2.23, "rms_fermi_velocity_1e5_m_per_s": 4.57, "resistivity_times_mean_free_path_1e-16_ohm_m2": 49.5, "lowest_plasma_frequency_eV": 1.98, "highest_plasma_frequency_eV": 2.34, "resistivity_times_mean_free_path_along_best_axis_1e-16_ohm_m2": 45.4, "resistivity_times_mean_free_path_along_worst_axis_1e-16_ohm_m2": 60.5}, "ground_state": {"method": "r²SCAN", "program": "dft", "energy_above_hull_meV_per_atom": 0, "magnetic_order": "none"}, "notes_on_the_results": {"notes": ["The plasma frequency is 2.34 eV in the ab plane and 1.98 along c, with a root mean square of 2.23. On their own k-mesh, these sums have 0.31 states per eV and atom at the Fermi level.", "The resistivity times λ is 45.4 × 10⁻¹⁶ Ω m² in the ab plane and 60.5 along c, with a harmonic mean of 49.5."]}, "run_times": {"this_property": ["r²SCAN single point with band energies (11 atoms, 196 k-points, bands at 30 k-points): 39 s on 4 vCPUs (AMD EPYC).", "r²SCAN single point with band energies, 6 runs (11 atoms, 196 k-points): from 17 s (bands at 64 k-points) to 40 s (bands at 320 k-points) on 16 vCPUs (AMD EPYC), summing to 3.0 min.", "BoltzTraP2, band interpolation and Boltzmann transport, 4 runs (11 atoms, 6 bands): from 2 s (30 irreducible k-points) to 3 s (336 irreducible k-points) on 4 vCPUs (Intel Xeon), summing to 9 s.", "Together these used 52 vCPU-minutes."]}}